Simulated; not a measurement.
{"formula": "La6PdGa3", "space_group": "Pnnm", "property": "electric field gradients and quadrupole couplings", "method": {"name": "r²SCAN", "program": "our DFT code", "known_error": "In our tests on 74 crystals, 83 quadrupole couplings of various elements lay typically 10% from the measured ones, and within 25% four times in five, though small ones can be far off."}, "notes": ["The gradients are for atoms at rest. Vzz is the tensor's principal value of largest size. A coupling is the size of eQVzz/h, for the isotope's tabulated quadrupole moment Q (Stone, IAEA, INDC(NDS)-0833, 2021). A site's number counts its element's sites in the structure's order.", "The gradient at Pd is what is left of large parts that cancel. In our repeats of gradients over 0.3 × 10²¹ V/m² that passed our other checks, our DFT code's and VASP's sizes differed by over a quarter at 3 of 36 sites of Pd and 12 of 55 of Pt.", "At La1, La2, La3 and Pd, a coarser mesh of k-points may change the gradient by up to a quarter, or by 0.04 × 10²¹ V/m² where it is small."], "caution": "Some of these results are doubtful; see the notes after them.", "values": {"sites": {"La1": {"Vzz_1e21_V_per_m2": -4.32, "asymmetry": 0.1, "isotope": "139La", "quadrupole_coupling_size_MHz": 21.5, "highest_NQR_line_MHz": 4.61}, "La2": {"Vzz_1e21_V_per_m2": -5.94, "asymmetry": 0.83, "isotope": "139La", "quadrupole_coupling_size_MHz": 29.6, "highest_NQR_line_MHz": 5.87}, "La3": {"Vzz_1e21_V_per_m2": -7.95, "asymmetry": 0.61, "isotope": "139La", "quadrupole_coupling_size_MHz": 39.6, "highest_NQR_line_MHz": 8.16}, "Pd": {"Vzz_1e21_V_per_m2": 15.4, "asymmetry": 0.14, "isotope": "105Pd", "quadrupole_coupling_size_MHz": 245, "highest_NQR_line_MHz": 73.3}, "Ga1": {"Vzz_1e21_V_per_m2": 6.01, "asymmetry": 0.12, "Vzz_axis": "along b (towards a neighbouring La)", "isotope": "69Ga", "quadrupole_coupling_size_MHz": 24.9, "highest_NQR_line_MHz": 12.5}, "Ga2": {"Vzz_1e21_V_per_m2": 2.26, "asymmetry": 0.04, "Vzz_axis": "at 81° to its shortest bond (to La)", "isotope": "69Ga", "quadrupole_coupling_size_MHz": 9.33, "highest_NQR_line_MHz": 4.67}}}, "structure": {"cell": {"a": 9.462, "b": 11.43, "c": 5.384}, "sites": [["La", "4g", 0.0022, 0.2425, 0], ["La", "4g", 0.3311, 0.4418, 0], ["La", "4g", 0.335, 0.0485, 0], ["Pd", "2a", 0, 0, 0], ["Ga", "2c", 0, 0.5, 0], ["Ga", "4g", 0.3291, 0.749, 0]], "relaxed_in": "r²SCAN", "starting_structure": "a calculated one from the Alexandria database"}, "ground_state": {"method": "r²SCAN", "program": "our DFT code", "energy_above_hull_meV_per_atom": 91, "magnetic_order": "none"}, "notes_on_the_results": {"notes": ["By Löwdin's projections, Ga1's p orbital along the axis of Vzz holds 0.68 electrons, and the two across it 0.82 each on average; Ga2's p orbital along the axis of Vzz holds 0.73 electrons, and the two across it 0.81 each on average. These counts move charge from anions to cations, so they compare only between sites with like neighbours, and to about 0.03 electron. In our tests an imbalance of under 0.2 electron followed the gradient poorly.", "Where the asymmetry is near 1, Vzz's sign and axis say little."]}, "run_times": {"this_property": ["Our DFT code, r²SCAN single point with electric field gradients, 2 runs (20 atoms): 35 s (168 k-points) and 59 s (320 k-points) on 16 vCPUs (Intel Xeon).", "Our DFT code, r²SCAN single point (20 atoms, 168 k-points): 62 s on 16 vCPUs (Intel Xeon).", "Together these used 42 vCPU-minutes."]}}